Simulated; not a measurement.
{"formula": "CoCr2Se4", "space_group": "C2/m", "property": "relaxed structure and formation energy", "method": {"name": "r²SCAN", "program": "dft", "known_error": "On compounds other than oxides and halides in our tests, it missed measured formation enthalpies by 0.06 eV per atom and volumes by 1.6% on average. Its competing phases and elements may have used any of our builds. Put on one zero, their energies agreed within 0.13 meV per atom in nine of ten, but about one magnetic run in fifty ended in another state."}, "notes": ["A learned potential took the relaxation's first steps, and DFT finished it. No distortion of lower symmetry was looked for, except any that an order of spins or orbitals brings, so the crystal may be unstable against one.", "The hull is built from a list of measured and predicted phases of these elements, in the same method. Most of those were relaxed by a learned potential and then loosely by DFT, which in a few left the potential's cell as it was.", "In our tests the cohesive energies of 22 transition metals missed by 0.4 eV per atom on average, and a compound carries its elements' errors in proportion.", "A label such as Se1 counts that element's sites, in the structure's order.", "A real form can lie above another if it is made at high pressure or temperature. DFT can also misrank two forms, as r²SCAN puts rutile above anatase, and hcp Co above bcc.", "Its gap is called direct or indirect in the zone of the magnetic cell, which is twice as large as the crystal's primitive cell and folds its bands.", "r²SCAN's large moments can open a gap in a chalcogenide or pnictide of Fe, Co or Ni that is really a metal, as FeSe is, though a real gap may also be over twice as wide.", "r²SCAN can choose the wrong magnetic order, or give one to a crystal that really has none."], "values": {"formation_energy_eV_per_atom": -0.676, "energy_above_hull_meV_per_atom": 35, "cohesive_energy_eV_per_atom": 3.79, "band_gap_eV": 0.43, "gap_is_direct": false, "least_direct_gap_eV": 0.63, "density_g_per_cm3": 5.98, "volume_Å3_per_atom": 18.98, "magnetic_order": "antiferromagnetic", "kind_of_order_is_decided_in_this_method": true, "net_moment_μB_per_formula_unit": 0.0, "dimensions_of_bonding": 3, "is_polar": false, "nearest_neighbours_Å": {"Cr–Se": 2.5, "Co–Se": 2.52}, "neighbours": {"Co": "6 Se (2 at 2.52 and 4 at 2.60 Å) [CoSe₆ octahedron]", "Cr": "6 Se (3 at 2.50, 1 at 2.57 and 2 at 2.58 Å) [CrSe₆ octahedron, angles 84 to 94°]", "Se1": "3 Cr at 2.50 Å and 1 Co at 2.52 Å", "Se2": "3 Cr (1 at 2.57 and 2 at 2.58 Å) and 2 Co at 2.60 Å"}, "shortest_distances_of_other_pairs_Å": {"Co–Cr": 2.97, "Cr–Cr": 3.44, "Co–Co": 3.65}, "lowest_mixture_of_other_formulas": [{"formula": "Cr2Se3", "space_group": "R-3", "share_of_atoms": 0.714, "formation_energy_eV_per_atom": -0.834, "structure_is_from": "the Materials Project"}, {"formula": "CoSe", "space_group": "F-43m", "share_of_atoms": 0.286, "formation_energy_eV_per_atom": -0.304, "structure_is_by_analogy": true}], "energy_above_that_mixture_meV_per_atom": 7}, "structure": {"cell": {"a": 13.138, "b": 3.648, "c": 6.287, "beta": 118.1}, "sites": [["Co", "2a", 0, 0, 0], ["Cr", "4i", 0.2563, 0, 0.2748], ["Se", "4i", 0.1212, 0, 0.4528], ["Se", "4i", 0.3663, 0, 0.0283]], "relaxed_in": "r²SCAN", "before_relaxation": {"source": "a calculated one from the Materials Project", "space_group": "C2/m", "cell": {"a": 12.604, "b": 3.656, "c": 6.363, "beta": 118.87}, "sites": [["Co", "2a", 0, 0, 0], ["Cr", "4i", 0.2604, 0, 0.2815], ["Se", "4i", 0.115, 0, 0.4431], ["Se", "4i", 0.3716, 0, 0.0277]]}}, "measured": ["The measured magnetic order is antiferromagnetic, by magnetic susceptibility (quoted by Maciążek et al., Acta Physica Polonica A, 2011).", "A real order can be non-collinear, or repeat over a longer distance than any of the few arrangements that are calculated."], "notes_on_the_results": {"notes": ["Through its 6 Se, Co shares faces with 2 Cr, edges with 2 Co, and corners with 12 Cr. Through its 6 Se, Cr shares a face with 1 Co, edges with 6 Cr, and corners with 6 Co.", "The formation energy is relative to ferromagnetic fcc Co (lower in r²SCAN than its usual form), antiferromagnetic bcc Cr and trigonal Se.", "The crystal lies 35 meV per atom above another structure of this formula, one from our own calculations in space group Fd-3m. That structure has a formation energy of −0.711 eV per atom and 20.4 Å³ per atom, and is listed with 14 atoms in its primitive cell. On its own mesh of k-points, that structure's gap is 0.3 eV in r²SCAN (a full calculation may find another magnetic order, and a gap that differs by about 1 eV).", "The relaxed crystal is itself among the listed phases, one from the Materials Project, and the Materials Project or the COD lists a sample in its space group."]}, "run_times": {"relaxation_and_ground_state": ["r²SCAN single point, 6 runs (7 atoms): from 12 s (80 k-points, spin-polarised) to 40 s (288 k-points, spin-polarised, light settings) on 4 vCPUs (AMD EPYC), summing to 2.3 min.", "r²SCAN single point, 38 runs (spin-polarised): from 7 s (7 atoms, 384 k-points, light settings) to 34 s (28 atoms, 96 k-points, light settings) on 16 vCPUs, summing to 10 min.", "r²SCAN relaxation, 9 runs (spin-polarised): from 17 s (14 atoms, 100 k-points, 6 steps) to 40 s (7 atoms, 240 k-points, 12 steps) on 16 vCPUs (AMD EPYC), summing to 3.7 min.", "r²SCAN single point (7 atoms, 64 k-points, spin-polarised): 15 s on 4 vCPUs (AMD EPYC).", "r²SCAN relaxation (7 atoms, 288 k-points, spin-polarised, 6 steps): 16 s on 16 vCPUs (AMD EPYC).", "r²SCAN single point with band energies, 4 runs (14 atoms, 180 k-points, spin-polarised): from 14 s (bands at 15 k-points) to 42 s (bands at 158 k-points) on 16 vCPUs (AMD EPYC), summing to 88 s.", "Together these used 4.4 vCPU-hours."]}}